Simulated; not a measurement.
{"formula": "Sr4Zn3F14", "space_group": "P-62m", "property": "refractive index and optical absorption", "method": {"name": "r²SCAN by independent particles, moved to HSE06's gap, without excitons, local fields, phonons or spin–orbit coupling", "program": "dft", "known_error": "In our tests on 54 crystals with direct gaps over 1.2 eV, it missed the refractive index measured below the gap by 3% on average, while Abbe numbers were about a quarter too high, and absorption near the edge was often only half the measured."}, "notes": ["The onsets rest on HSE06's gap, which is too narrow in such halides, and leave out excitons, which lower a real edge and so take back part of that error. In our tests on five, that gap lay from 1.5 eV under the measured edge of absorption to 0.3 above it.", "The remaining notes are on the crystal's structure and ground state.", "The gap of a halide in r²SCAN is typically 25 to 35% too narrow, by our tests."], "structure": {"cell": {"a": 6.763, "c": 7.115}, "sites": [["Sr", "2c", "1/3", "2/3", 0], ["Sr", "2e", 0, 0, 0.2382], ["Zn", "3g", 0.4582, 0, 0.5], ["F", "2d", "1/3", "2/3", 0.5], ["F", "3f", 0.7333, 0, 0], ["F", "3g", 0.7586, 0, 0.5], ["F", "6i", 0.3903, 0, 0.2325]], "relaxed_in": "r²SCAN", "starting_structure": "a measured one from the Crystallography Open Database"}, "values": {"refractive_index_at_long_wavelengths": 1.49, "electronic_permittivity": 2.23, "refractive_index_at_589_nm": 1.5, "birefringence_at_long_wavelengths": 0.001, "birefringence_at_589_nm": 0.001, "abbe_number": 100, "onset_of_direct_absorption_at_1_per_μm_eV": 8.09, "onset_above_band_gap_eV": 0.68, "onset_of_direct_absorption_at_10_per_μm_eV": 8.74, "direct_absorption_at_589_nm_per_μm": 0, "efficiency_of_an_ideal_solar_cell_0.5_μm_thick_by_direct_absorption_percent": 0.0}, "ground_state": {"method": "r²SCAN", "program": "dft", "energy_above_hull_meV_per_atom": 6, "magnetic_order": "none"}, "notes_on_the_results": {"notes": ["Every transition is moved up by 1.78 eV, which makes the least direct gap 7.46 eV, as in HSE06. The band gap in HSE06 is 7.41 eV, and without phonons nothing is absorbed between the two.", "The transition across r²SCAN's least direct gap, at Γ, is weak: its Kane energy 2|p|²/m is 0.09 eV, as a mean over polarisations (0.14 across c and 0.00 along c). That is summed over the 2 transitions within about 0.03 eV of the lowest. The first transition at that point whose mean Kane energy is 1 eV or more lies 0.87 eV higher.", "Direct absorption that is under 1 per μm, but can still matter in a thick piece, begins at the least direct gap of 7.46 eV.", "Some polarisation reaches 1 per μm at 8.04 eV, and at 8.33 eV all of them do, a spread of 0.28 eV. By axis, it is first reached at 8.04 eV across c and 8.33 eV along c.", "Up to 14 eV, the mean ε₂, smoothed, has peaks of 0.76 at 9.8 eV and 1.3 at 11.6 eV.", "The remaining notes are on the crystal's structure and ground state.", "The crystal's relaxation began in space group Cm with 21 atoms in the primitive cell, and ended within 0.03 Å of the higher symmetry of space group P-62m."]}, "run_times": {"this_property": ["HSE06 single point with band energies (21 atoms, 3×3×3 k-mesh, bands at 4 k-points): 64 s on 16 vCPUs (AMD EPYC).", "r²SCAN single point with independent-particle optics, 2 runs (21 atoms, 60 k-points): 45 s (1 k-point for the optics, 63 empty bands) and 18 min (86 empty bands) on 4 vCPUs (AMD EPYC).", "Together these used 92 vCPU-minutes."]}}